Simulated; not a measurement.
{"material": "amorphous In₇₂Zn₂₈ oxide", "nominal_atomic_percent": {"In": 30.51, "O": 57.63, "Zn": 11.86}, "how_its_cells_were_made": "The learned potential PET-MAD-S 1.6 cooled 6 melts of about 98 atoms (starting temperature 3100 to 3700 K) at 69 to 250 K/ps, with its pressure corrected to DFT's, to 45% of their starting temperature, and then to 300 K in a few ps. VASP, in r²SCAN+rVV10 without spin, then relaxed each glass's atoms and volume at 0 K. Springs kept the hot anions from pairing. So fast a quench leaves more disorder than a real glass has, and the composition may really crystallise or unmix.", "cell": "Number 3 of 6. One cell's values scatter about the glass's.", "atoms_in_the_cell": {"In": 30, "O": 56, "Zn": 11}, "structure": {"method": "A learned potential's quench, last relaxed in r²SCAN+rVV10 by our DFT code.", "cubic_cell_side_angstrom": 10.871, "positions_angstrom": {"In": [[10.43, 3.04, 4.11], [8.31, 0.01, 5.21], [0.35, 1.13, 6.42], [2.37, 6.4, 2.03], [10.49, 8.43, 0.53], [6.32, 0.9, 2.22], [3.22, 7.34, 5.19], [1.57, 3.22, 1.55], [5.36, 6.2, 8.22], [3.32, 1.08, 4.63], [8.5, 5.99, 5.67], [0.6, 9.29, 3.69], [5.58, 6.4, 2.98], [7.6, 3.88, 2.86], [6.23, 2.74, 9.78], [6.25, 8.31, 5.81], [9.74, 0.46, 1.76], [6.81, 8.79, 0.11], [10.59, 5.42, 10.37], [0.91, 1.67, 9.53], [8.25, 8.69, 2.95], [2.48, 4.26, 4.59], [4.12, 0.4, 10.67], [8.43, 2.83, 7.32], [0.27, 9.11, 7.43], [4.06, 2.48, 7.48], [2.87, 4.59, 9.64], [7.39, 5.71, 0.27], [9.01, 10.78, 9.1], [8.61, 7.67, 8.43]], "O": [[0.27, 3.47, 10.77], [6.06, 6.99, 10.05], [6.85, 10.15, 6.43], [4.02, 7.58, 1.4], [3.69, 5.68, 3.58], [2.08, 7.95, 3.57], [7.17, 6.69, 7.26], [2.13, 8.48, 6.87], [4.64, 7.45, 6.73], [7.5, 9.33, 9.11], [5.28, 2.05, 0.69], [9.22, 4.7, 4.02], [7.06, 7.39, 1.76], [0.95, 5.36, 8.7], [5.97, 2.58, 3.42], [10.14, 7.72, 2.61], [5.52, 10.15, 1.0], [1.35, 0.13, 8.05], [6.38, 2.6, 6.76], [0.98, 4.79, 2.96], [1.39, 0.11, 4.86], [0.64, 10.0, 1.64], [3.92, 3.04, 5.52], [0.27, 1.85, 2.55], [8.66, 9.61, 0.98], [10.45, 2.37, 7.99], [7.03, 10.38, 3.55], [9.17, 1.92, 5.39], [0.98, 3.08, 5.62], [2.98, 2.72, 3.06], [2.21, 5.7, 6.07], [3.05, 4.56, 0.84], [5.0, 8.14, 4.08], [0.95, 6.78, 0.52], [3.66, 9.58, 9.57], [7.97, 7.78, 4.77], [9.98, 7.44, 6.91], [9.32, 4.62, 6.95], [6.05, 4.76, 1.64], [7.86, 3.97, 9.95], [9.97, 1.06, 10.57], [9.66, 10.26, 3.72], [9.67, 10.56, 6.95], [4.9, 4.17, 8.78], [10.33, 9.08, 9.38], [4.96, 1.26, 8.95], [3.66, 0.04, 2.86], [7.65, 1.42, 8.73], [2.34, 2.92, 8.55], [9.06, 6.82, 10.3], [4.0, 0.47, 6.54], [2.29, 1.39, 0.3], [9.06, 4.79, 1.34], [6.63, 5.17, 4.49], [3.4, 6.53, 9.1], [8.22, 2.0, 1.81]], "Zn": [[1.99, 0.45, 2.0], [3.13, 10.04, 7.73], [3.9, 7.87, 10.39], [10.16, 5.82, 2.66], [6.12, 0.57, 7.53], [5.81, 3.51, 5.16], [4.55, 3.43, 1.99], [0.36, 4.15, 7.28], [4.33, 9.15, 2.53], [1.97, 6.71, 7.72], [9.15, 2.91, 0.19]]}}, "density": {"method": "The volume that VASP's r²SCAN+rVV10 gave after the learned potential's quench.", "known_error": "It was 4% from the measured density (root mean square) in 45 oxide glasses and dense films.", "g_per_cm3": 6.54}, "thermal_conductivity": {"method": "Calculated by the harmonic theory of Allen and Feldman, in r²SCAN+rVV10 without spin, by our plane-wave PAW DFT code. That relaxed the cell's atoms again at its volume, to 0.003 eV/Å, and found its force constants by perturbation theory, at 500 eV and Γ. They were interpolated to 4×4×4 wavevectors, with the long-ranged forces of the Born charges. A mode's diffusivity sums its couplings to the others by the heat flux, and we gave that sum's delta function a Gaussian's standard deviation of 0.99 meV, which is four spacings of the lower half of the modes. The modes have Bose–Einstein statistics, and the structure is frozen at every temperature. Anharmonicity, the long free paths of sound waves, any electrons' heat and a film's interfaces are left out.", "known_error": "It usually reads low, and it failed its check on films. For about 55 bulk oxide glasses at room temperature, it gave a median 0.8 of the measured value, and 0.65 to 1.1 for eight in ten. About a quarter of those were measured as diffusivities, which we multiplied by our own heat capacities. For 19 oxide and nitride films the median was 0.8 too, but that range was 0.5 to 1.6, and it predicted the changes between one laboratory's films no better than assuming none. In–Zn and In–Ga–Zn oxides read 0.45 to 0.75, and no oxide of Hf or Zr could be checked. Other temperatures are nearly unchecked, and the cold values can be much lower still, as Si₃N₄'s was at 100 K.", "at_300_k_w_per_m_k": 0.784, "along_x_y_and_z_at_300_k_w_per_m_k": [0.784, 0.818, 0.751], "by_temperature_w_per_m_k": {"100 K": 0.455, "150 K": 0.59, "200 K": 0.681, "250 K": 0.743, "300 K": 0.784, "400 K": 0.834, "500 K": 0.861, "600 K": 0.876}}, "dielectric_response": {"method": "Perturbation theory in r²SCAN+rVV10 by our DFT code, on a shifted 2×2×2 mesh, with the ions' part from the harmonic modes at Γ. One soft mode can dominate that part in a cell.", "known_error": "These weren't themselves checked against measurements. In 356 oxide cells both constants were a median 2% above those of a method in VASP, whose static constant erred by about 25% against measured oxides. That one was 1.6 to 1.8 times too high for five of nine films with much La or Zr, and only 0.4 to 0.6 of the four highest measured constants, those of Nb₂O₅, SrTa₂O₆, LaLuO₃ and a bismuth borate.", "electronic_dielectric_constant": 4.45, "static_dielectric_constant": 15.3, "mean_born_charges_e": {"In": 3.19, "O": -2.14, "Zn": 2.18}}, "notes_on_the_results": {"remarks": ["3 of the 6 melts showed Bragg peaks at first, and ended amorphous only when cooled again, faster."]}, "run_times": ["r²SCAN+rVV10 relaxation, perturbation theory with a field and Allen–Feldman sums in our DFT code (97 atoms): 649 s on 16 vCPUs (AMD EPYC)."]}